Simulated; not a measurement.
{"formula": "LaIr2Sb2", "space_group": "P4/nmm", "property": "Bader charges", "method": {"name": "r²SCAN, with Bader's analysis of the density", "program": "our DFT code", "known_error": "In our tests on over 100 crystals, our DFT code's and VASP's mean charges of an element differed by 0.01 e in the median, and by about 0.3 e at most, in perchlorates, where our DFT code's match a calculation with all the electrons."}, "notes": ["Sites are numbered by element in the order of the structure's list, and are given only where an element's atoms differ by 0.05 e or more.", "A Bader charge is not an oxidation state: in a salt it's usually smaller, and in an alloy it also counts how the atoms share the space.", "Our own script averages the atoms' charges, and gives any maximum of the density on a bond between two like atoms of a non-metal or metalloid to those atoms.", "Electrons between the atoms, as in an electride, count as an atom's unless the density has a maximum there.", "The values leave out spin–orbit coupling.", "The remaining notes are on the crystal's structure and ground state.", "The magnetic orders were compared without spin–orbit coupling, which is strong on Ir, and can change which is lowest.", "r²SCAN can give a metal moments that are too large, or that the real one lacks, and can choose the wrong order."], "caution": "The crystal's structure or ground state is in some doubt; see the notes after the results.", "values": {"mean_charges_e": {"La": 1.62, "Ir": -1.15, "Sb": 0.34}, "charges_of_unlike_sites_e": {"Ir1": -0.96, "Ir2": -1.34, "Sb1": 0.38, "Sb2": 0.3}, "mean_basin_volumes_Å3": {"La": 22.0, "Ir": 23.6, "Sb": 20.2}}, "structure": {"origin_choice": 2, "cell": {"a": 4.577, "c": 10.459}, "sites": [["La", "2c", 0.25, 0.25, 0.2467], ["Ir", "2a", 0.75, 0.25, 0], ["Ir", "2c", 0.25, 0.25, 0.6207], ["Sb", "2b", 0.75, 0.25, 0.5], ["Sb", "2c", 0.25, 0.25, 0.8684]], "relaxed_in": "r²SCAN", "starting_structure": "a calculated one, made by putting other elements into a structure from the Materials Project or the Crystallography Open Database and relaxing it with the learned potential PET-OMat"}, "ground_state": {"method": "r²SCAN", "program": "our DFT code", "energy_above_hull_meV_per_atom": 21, "magnetic_order": "ferromagnetic", "kind_of_order_is_decided_in_this_method": false}, "notes_on_the_results": {"notes": ["The remaining notes are on the crystal's structure and ground state.", "The magnetic order is undecided, since the lowest states are too close to rank with confidence."]}, "run_times": {"this_property": ["Our DFT code, r²SCAN single point with Bader charges (10 atoms, 512 k-points, spin-polarised): 31 s on 16 vCPUs (AMD EPYC)."]}}